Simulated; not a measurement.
{"series": "dissociative adsorption, as the site changes (reaction: GaCl₃(g) → GaCl₂* + Cl*; crystal: InP; face: (110); cover of the other sites: none)", "what_changes": "the site", "about": "These values are gathered from the members' own records, and the series may have further members that aren't given here. A pair of members is compared in the methods that have both. The methods disagree on it if two put it in opposite orders, each by more than any stated margin, and it's otherwise too close to tell if one is within that margin. Signs are counted likewise. A percentage is null where the mean size is within the margin. Agreement between methods doesn't show that they're right.", "quantities": [{"quantity": "the adsorption energy, in eV", "methods_and_checks": ["Plane-wave PAW DFT on slabs in the DFT code, with no zero-point terms. A learned potential proposed the structures, r²SCAN+rVV10 converged them, and any other method is a single point on those. This sort of step missed our check against measurements. Against 3 measured activation energies of hydrides' and HCl's sticking on Si(001) and Ge(001), with zero-point terms added and the lowest of our mechanisms for each, r²SCAN+rVV10 was off by 0.33 eV on average (98% of their mean size), and too low in each. On the same structures the error was 0.26 eV (77%) in HSE06-D3(BJ), 0.21 eV (62%) in rev-vdW-DF2, 0.19 eV (57%) in RPBE. An apparent activation energy of sticking is only a rough measure of the saddle's energy from the gas. RPBE has no dispersion term, so can put a state that dispersion binds, as it does a large adsorbed molecule, far too high. The methods' agreement is therefore also counted without it."], "members": [{"member": "at two bonded surface atoms (bare In and bare P)", "r²SCAN+rVV10": -2.54, "HSE06-D3(BJ)": -2.71, "rev-vdW-DF2": -2.25, "RPBE": -1.28, "ωB97M-V": -2.54}, {"member": "at two top atoms that face each other across a trough (bare In and bare P)", "note": "Its own record lists a doubt. In its lowest product a fragment is also bonded to a further atom of the surface, and other members may have missed such a form. Its reaction energy is for the product in which GaCl₂ goes to the In atom and Cl to the P atom, and its other values are for a path on which GaCl₂ goes to the P atom and Cl to the In atom.", "r²SCAN+rVV10": -2.54, "HSE06-D3(BJ)": -2.71, "rev-vdW-DF2": -2.25, "RPBE": -1.28, "ωB97M-V": -2.54}], "agreement": {"margin": 0.03, "all methods but RPBE": {"on_each_member's_sign": {"agree": 2, "disagree": 0}, "on_each_pair's_order": {"agree": 0, "disagree": 0, "too_close_to_tell": 1}}, "all methods": {"on_each_member's_sign": {"agree": 2, "disagree": 0}, "on_each_pair's_order": {"agree": 0, "disagree": 0, "too_close_to_tell": 1}}, "HSE06-D3(BJ) against r²SCAN+rVV10": {"on_each_member's_sign": {"agree": 2, "disagree": 0}, "on_each_pair's_order": {"agree": 0, "disagree": 0, "too_close_to_tell": 1}, "mean_difference": -0.17, "mean_absolute_difference_as_percent_of_the_mean_size": 6.7, "mean_absolute_difference_in_changes_between_members_as_percent_of_their_mean_size": null}, "rev-vdW-DF2 against r²SCAN+rVV10": {"on_each_member's_sign": {"agree": 2, "disagree": 0}, "on_each_pair's_order": {"agree": 0, "disagree": 0, "too_close_to_tell": 1}, "mean_difference": 0.29, "mean_absolute_difference_as_percent_of_the_mean_size": 11.4, "mean_absolute_difference_in_changes_between_members_as_percent_of_their_mean_size": null}, "ωB97M-V against r²SCAN+rVV10": {"on_each_member's_sign": {"agree": 2, "disagree": 0}, "on_each_pair's_order": {"agree": 0, "disagree": 0, "too_close_to_tell": 1}, "mean_difference": 0.0, "mean_absolute_difference_as_percent_of_the_mean_size": 0.0, "mean_absolute_difference_in_changes_between_members_as_percent_of_their_mean_size": null}, "RPBE against r²SCAN+rVV10": {"on_each_member's_sign": {"agree": 2, "disagree": 0}, "on_each_pair's_order": {"agree": 0, "disagree": 0, "too_close_to_tell": 1}, "mean_difference": 1.26, "mean_absolute_difference_as_percent_of_the_mean_size": 49.6, "mean_absolute_difference_in_changes_between_members_as_percent_of_their_mean_size": null}}}]}